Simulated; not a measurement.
{"formula": "LaAg", "space_group": "Pm-3m", "property": "the elastic constants, and the bulk, shear and Young's moduli", "method": {"name": "small strains, starting from the crystal as relaxed in SCAN", "program": "VASP 6.6.1", "run_in": "SCAN", "as_run": ["VASP strained the relaxed crystal, in SCAN."], "in_general": "The cell is strained slightly along each independent direction, its atoms are relaxed, and the elastic constants are read from the stresses, in the ground state's own method and magnetic order. The moduli are Hill's means for a dense polycrystal at 0 K. They say how a perfect crystal gives at first, and nothing of when it yields or breaks. Our DFT code, VASP or ABINIT gives the forces and stresses, and our own scripts fit the constants to them. Outside our DFT code they also relax the atoms, and they correct VASP's stress for its cutoff."}, "notes": ["VASP strained the relaxed crystal, in SCAN."], "structure": {"cell": {"a": 3.799}, "sites": [["La", "1a", 0, 0, 0], ["Ag", "1b", 0.5, 0.5, 0.5]], "relaxed_in": "SCAN", "starting_structure": "a calculated one from the Materials Project"}, "values": {"bulk_modulus_in_GPa": 59, "shear_modulus_in_GPa": 21, "Young's_modulus_in_GPa": 56}, "notes_on_the_results": {"notes": ["Elastic constants in GPa (atoms relaxed under strains of about 2%): C₁₁ = 83.3, C₁₂ = 47.3, C₄₄ = 23.0.", "A polycrystal, by Hill's mean: bulk modulus 59.3 GPa, shear modulus 20.9 GPa, Young's modulus 56.0 GPa, Poisson's ratio 0.34."]}, "run_times": {"this_calculation": ["The learned potential PET-OMat, finite-difference Hessian to precondition DFT's relaxation, 2 runs (2 atoms): 1 s each on 4 vCPUs (Intel Xeon).", "VASP, SCAN relaxation in a fixed cell for the elastic constants, 2 runs (2 atoms, 22×22×22 k-mesh, 1 step): 2.2 to 14 min each on 32 vCPUs (AMD EPYC).", "Together these used 8.8 vCPU-hours."]}}